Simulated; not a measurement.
{"formula": "NbFe4P2", "space_group": "P4_2/mnm", "property": "relaxed structure and formation energy", "method": {"name": "r²SCAN", "program": "dft", "known_error": "On magnetic metals in our tests, it missed measured formation enthalpies by 0.08 eV per atom and volumes by 2% on average. Its competing phases and elements may have used any of our builds. Put on one zero, their energies agreed within 0.13 meV per atom in nine of ten, but about one magnetic run in fifty ended in another state."}, "notes": ["A learned potential took the relaxation's first steps, and DFT finished it. No distortion of lower symmetry was looked for, except any that an order of spins or orbitals brings, so the crystal may be unstable against one.", "The hull is built from a list of measured and predicted phases of these elements, in the same method. Most of those were relaxed by a learned potential and then loosely by DFT, which in a few left the potential's cell as it was.", "In our tests the cohesive energies of 22 transition metals missed by 0.4 eV per atom on average, and a compound carries its elements' errors in proportion.", "The states at the Fermi level are averaged over about 0.1 eV.", "The formation energy is relative to bcc Nb, ferromagnetic bcc Fe and black P (measured enthalpies usually start from red P or else from white P, which lies higher).", "Our list of phases has no other structure of this formula, so none was compared.", "r²SCAN puts the magnetic metals Cr, Fe and Co too low in energy beside many of their compounds, so one that has been made can seem unstable, most of all where that element is among its competing phases. In our tests, the formation energies of CoSb, Co₂P, Zr₂Co, HfCo₂, FeGe, FeSi and Cr₃Si lay about 0.1 to 0.2 eV per atom above measured ones, but those of Pt's alloys with Cr or Fe (CrPt₃, FePt, FePt₃ and Fe₃Pt) lay about as far below.", "r²SCAN can give a metal moments that are too large, or that the real one lacks, and can choose the wrong order."], "values": {"formation_energy_eV_per_atom": -0.415, "energy_above_hull_meV_per_atom": 73, "cohesive_energy_eV_per_atom": 4.97, "band_gap_eV": 0.0, "states_at_fermi_level_per_eV_per_atom": 0.56, "unenhanced_sommerfeld_coefficient_mJ_per_K2_per_mol_of_atoms": 1.31, "density_g_per_cm3": 7.4, "volume_Å3_per_atom": 12.12, "magnetic_order": "ferromagnetic", "kind_of_order_is_decided_in_this_method": true, "net_moment_μB_per_formula_unit": 8.78, "dimensions_of_bonding": 3, "is_polar": false, "nearest_neighbours_Å": {"Fe–P": 2.25, "Nb–P": 2.74}, "neighbours": {"Nb": "6 P (4 at 2.74 and 2 at 2.78 Å) and 12 Fe (4 at 3.00 and 8 at 3.01 Å) [NbP₆ octahedron, angles 83 to 97°]", "Fe": "3 P (1 at 2.25 and 2 at 2.29 Å), 6 Fe (1 at 2.40, 1 at 2.52 and 4 at 2.55 Å) and 3 Nb (1 at 3.00 and 2 at 3.01 Å)", "P": "6 Fe (2 at 2.25 and 4 at 2.29 Å) and 3 Nb (2 at 2.74 and 1 at 2.78 Å)"}, "shortest_distances_of_other_pairs_Å": {"Nb–Nb": 3.64}, "lowest_mixture_of_other_formulas": [{"formula": "Fe3P", "space_group": "I-4", "share_of_atoms": 0.571, "formation_energy_eV_per_atom": -0.264, "structure_is_from": "the Materials Project"}, {"formula": "NbFeP", "space_group": "Pnma", "share_of_atoms": 0.429, "formation_energy_eV_per_atom": -0.787, "structure_is_from": "the Materials Project"}], "energy_above_that_mixture_meV_per_atom": 73}, "structure": {"cell": {"a": 6.831, "c": 3.637}, "sites": [["Nb", "2a", 0, 0, 0], ["Fe", "8i", 0.1606, 0.5912, 0], ["P", "4f", 0.2879, 0.2879, 0]], "relaxed_in": "r²SCAN", "before_relaxation": {"source": "a calculated one, made by putting other elements into a structure from the Materials Project or the Crystallography Open Database and relaxing it with the learned potential PET-OMat", "space_group": "P4_2/mnm", "cell": {"a": 6.758, "c": 3.608}, "sites": [["Nb", "2a", 0, 0, 0], ["Fe", "8i", 0.1599, 0.5826, 0], ["P", "4f", 0.2786, 0.2786, 0]]}}, "notes_on_the_results": {"notes": ["Through its 6 P, Nb shares edges with 2 Nb and 12 Fe, and corners with 8 Nb (Nb–P–Nb 138°) and 12 Fe. Through its 3 P, Fe shares edges with 3 Nb and 1 Fe, and corners with 3 Nb and 13 Fe (Fe–P–Fe 68 to 144°)."]}, "run_times": {"relaxation_and_ground_state": ["The learned potential PET-OMat, first guess at the structure, which DFT may not use (14 atoms): 7 s on 4 vCPUs (Intel Xeon).", "r²SCAN single point, 6 runs (14 atoms): from 8 s (252 k-points, light settings) to 26 s (256 k-points, spin-polarised, light settings) on 4 vCPUs (AMD EPYC), summing to 96 s.", "r²SCAN single point, 23 runs (spin-polarised): from 6 s (14 atoms, 224 k-points, light settings) to 1.8 min (56 atoms, 5×5×5 k-mesh) on 16 vCPUs, summing to 9.1 min.", "r²SCAN relaxation, 6 runs (spin-polarised): from 23 s (14 atoms, 216 k-points, 6 steps) to 3.4 min (56 atoms, 75 k-points, 10 steps) on 16 vCPUs, summing to 7.2 min.", "r²SCAN single point with band energies (14 atoms, 504 k-points, bands at 148 k-points, spin-polarised): 25 s on 16 vCPUs (Intel Xeon).", "Together these used 4.6 vCPU-hours."]}}